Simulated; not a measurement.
{"fragment": "CHC", "formula": "C2H", "face": "HfN(100)", "about": "Part of a network of reactions for the thermal atomic layer deposition of HfN on itself. The slab was cut from the crystal at rev-vdW-DF2's lattice (a = 4.529 Å), and is 6.9 Å thick, with its lowest 50% of atoms held and Hf and N outermost. In rev-vdW-DF2 it had the lowest surface energy of 6 endings with the film's own formula, of 6 low-index faces that aren't polar, each in its smallest cell. In rev-vdW-DF2's tests of this slab with Cl, CO and an adatom, a finer k-mesh than the energies' moved an energy of adsorption by up to 0.02 eV (1.1%), a wider cell (where the site was the same) by 0.01 eV (0.6%), and more held layers by 0.07 eV (3.0%), where the percentages are of those energies' mean size. Its low work function can bring the program's warning of density in the vacuum, but 7.5 Å more vacuum moved the energies of NH₃, NH₂ and Br by at most 0.001 eV (0.1% of their binding). Vibrations are taken on a rigid slab, so by the reduced mass the stretch of a bond to one of its N, other than H's, can be a quarter or more too low.", "method": "Plane-wave PAW DFT. rev-vdW-DF2 made the structures and vibrations, from starts that learned potentials proposed, and r²SCAN+rVV10, optB88-vdW and RPBE are single points on those structures. optB88-vdW is close kin to rev-vdW-DF2, so their agreement shows little, and RPBE has no dispersion, so it binds large fragments too weakly. A star marks what is adsorbed. Each fragment is alone in its cell on a clean face, where a film that grows is crowded and rough. Energies are electronic, with no zero-point energy unless they say so. The slab is Hf40N40, with its lowest 40 atoms held, in a cell of 1.03 nm² by 25 Å, with a dipole correction. Its k-mesh is 2×2 shifted for structures and 3×3 for energies, which are extrapolated from a Gaussian smearing of 0.2 eV. Each energy had a search for lower electronic states. rev-vdW-DF2's also tested for a magnet, and the other methods have spin only where it found one. Free molecules and solids were relaxed in rev-vdW-DF2 too, in cells and meshes of their own, and each method has one cutoff for them and the slab. Atoms count as bonded within 1.22 times the sum of their covalent radii plus 0.1 Å, and hollows of different stacking aren't told apart. Wavenumbers are with the slab held still, so by the reduced mass the stretch of a bond to one of its atoms is too low, by up to about half where that atom is much the lighter.", "search": "The learned potential PET-MAD relaxed 40 starts, which were made by docking it at random sites. It then tried 16 changes to the lowest. Another learned potential relaxed 96 more starts. DFT relaxed 4 of the proposed structures.", "known_errors": ["Against 9 binding energies of H, O and small molecules on Ru, Rh and Ir, derived from measurements, the mean absolute error was 0.33 eV (29% of the mean size) in rev-vdW-DF2, 0.49 (43%) in r²SCAN+rVV10, 0.33 (29%) in optB88-vdW and 0.29 (25%) in RPBE. In rev-vdW-DF2, all of them were too strong. RPBE's error is mostly that of NH₃ and two alkanes, which it binds too weakly or not at all. In rev-vdW-DF2, 7 differences between them of over 0.2 eV (0.61 on average) were 25% off, and 100% had the right sign. So rev-vdW-DF2 missed our pass mark (0.2 eV and 25%, with differences under 50% off and 85% right in sign). Trends between faces are barely tested. No measured case had a halogen, a precursor or a large ligand, or was on Mo or a compound.", "A random 75 early fragments were searched again, about three times as hard and from another seed. In rev-vdW-DF2 that found a state over 0.1 eV lower (3% of a mean formation energy) in 6 of them, by at most 0.8 eV. The larger ones among them had had about 50 to 65 starts on PET-MAD, where later ones have 112."], "formation_energy_eV": {"reaction": "2 CH4(g) → CHC* + 3.5 H2(g)", "rev-vdW-DF2": 3.11, "r²SCAN+rVV10": 3.15, "optB88-vdW": 2.9, "RPBE": 3.54, "range": "0.64 eV, 20% of their mean size (0.25 eV without RPBE)", "signs": "agree"}, "in_rev-vdW-DF2": {"bonded": "C to 2 Hf; C to 1 Hf", "bonds_to_the_slab_Å": {"C1–Hf(s)": [2.23, 2.47], "C2–Hf(s)": [2.33]}, "own_bonds_Å": {"C1–C2": 1.29, "C2–H3": 1.09}, "bader_charge_e": -1.06, "bader_charges_e": {"C1": -0.62, "C2": -0.51, "H3": 0.07}, "work_function_eV": {"clean": 2.87, "with_it": 3.3}, "d_band_centre_of_the_bonded_atoms_when_clean_eV": 1.44, "largest_move_of_a_slab_atom_Å": 0.31, "wavenumbers_cm-1": "140 246 314 361 474 611 743 1618 3107", "poses_and_their_eV_above_it_on_the_structures_mesh": [["C to 2 Hf; C to 1 Hf", 0.0], ["C to 1 Hf", 0.25], ["C to 4 Hf and 1 N; C to 2 Hf", 0.42]], "structure_Å": "C1 0.00 0.00 1.90; C2 0.37 -1.12 2.41; H3 0.53 -1.58 3.39; Hf(s) -0.41 1.23 0.08; Hf(s) 0.55 -1.65 0.15"}, "run_times": ["a search for a fragment's poses with the learned potential PET-MAD (83 atoms): 148 s on 16 vCPUs (AMD EPYC).", "relaxations with a learned potential, and not DFT (83 atoms): 8 s on one shared H100.", "rev-vdW-DF2 relaxation of a slab, 5 runs (80 to 83 atoms): 41 to 270 s each on 16 vCPUs (AMD EPYC, Intel Xeon).", "rev-vdW-DF2 single point on a slab, with a search for lower electronic states, 3 runs (80 to 83 atoms): 50 to 2,139 s each on 16 vCPUs (AMD EPYC, Intel Xeon).", "r²SCAN+rVV10 single point on a slab, with a search for lower electronic states, 2 runs (80 to 83 atoms): 185 to 460 s each on 16 vCPUs (AMD EPYC, Intel Xeon).", "optB88-vdW single point on a slab, with a search for lower electronic states, 2 runs (80 to 83 atoms): 68 to 166 s each on 16 vCPUs (AMD EPYC, Intel Xeon).", "RPBE single point on a slab, with a search for lower electronic states, 2 runs (80 to 83 atoms): 60 to 95 s each on 16 vCPUs (AMD EPYC).", "rev-vdW-DF2 force constants of an adsorbate by finite differences in the DFT code (83 atoms): 591 s on 16 vCPUs (Intel Xeon)."]}